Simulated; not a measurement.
{"formula": "Zn7P10", "space_group": "Fdd2", "property": "Raman spectrum", "method": {"name": "harmonic modes at Γ, from force constants, Born charges and Raman tensors by perturbation theory in r²SCAN, with Placzek's formula for a powder's areas at 532 nm and 300 K, off resonance", "program": "The DFT code, with our own scripts for the modes, their symmetries and their areas", "known_error": "In our tests on 40 insulators, half of 110 measured Raman lines were met within 1.4%, and nine in ten within 7%; the line of largest area was the one that is measured strongest in 8 of 10 crystals (whose spectra we took from memory), and no efficiency was set against a measured one."}, "notes": ["Strongest means of largest area. Widths aren't calculated, and a narrow line may stand taller.", "Only a few kinds of bond are examined in naming a mode's motion, so it may also stretch others.", "Polar modes are given at their transverse frequencies, with only the Raman area that is scattered within about 15 cm⁻¹ of those. Their longitudinal and oblique waves scatter at other frequencies, and are left out of the lines, the total and the shares.", "Stability away from Γ wasn't calculated.", "The remaining notes are on the crystal's structure and ground state.", "The gap in r²SCAN is typically 20 to 30% too narrow, by our tests."], "caution": "Some of these results are doubtful; see the notes after them.", "values": {"lines_allowed_by_symmetry": 99, "strongest_line_cm-1": 428, "strongest_line_percent_of_area": 27, "strongest_line_efficiency_1e-9_per_cm_per_sr": 3500, "total_efficiency_1e-9_per_cm_per_sr": 13000, "lines": [{"frequency_cm-1": 48, "symmetry": "B2", "area_percent_of_strongest": null, "kinetic_energy_and_motion": "Zn 93%"}, {"frequency_cm-1": 52, "symmetry": "B1", "area_percent_of_strongest": 3, "kinetic_energy_and_motion": "Zn 91%"}, {"frequency_cm-1": 68, "symmetry": "A2", "area_percent_of_strongest": "<1", "kinetic_energy_and_motion": "Zn 91%"}, {"frequency_cm-1": 68, "symmetry": "A1", "area_percent_of_strongest": 16, "kinetic_energy_and_motion": "Zn 95%"}, {"frequency_cm-1": 70, "symmetry": "A2", "area_percent_of_strongest": "<1", "kinetic_energy_and_motion": "Zn 96%"}, {"frequency_cm-1": 71, "symmetry": "B1", "area_percent_of_strongest": 3, "kinetic_energy_and_motion": "Zn 70%, P 30%"}, {"frequency_cm-1": 77, "symmetry": "A1", "area_percent_of_strongest": 2, "kinetic_energy_and_motion": "Zn 67%, P 33%"}, {"frequency_cm-1": 77, "symmetry": "B2", "area_percent_of_strongest": 1, "kinetic_energy_and_motion": "Zn 85%"}, {"frequency_cm-1": 78, "symmetry": "A2", "area_percent_of_strongest": "<1", "kinetic_energy_and_motion": "Zn 73%, P 27%"}, {"frequency_cm-1": 79, "symmetry": "B1", "area_percent_of_strongest": 3, "kinetic_energy_and_motion": "Zn 72%, P 28%"}, {"frequency_cm-1": 81, "symmetry": "A1", "area_percent_of_strongest": 2, "kinetic_energy_and_motion": "Zn 83%, P 17%"}, {"frequency_cm-1": 84, "symmetry": "B2", "area_percent_of_strongest": "<1", "kinetic_energy_and_motion": "Zn 90%"}, {"frequency_cm-1": 87, "symmetry": "A1", "area_percent_of_strongest": 2, "kinetic_energy_and_motion": "Zn 83%, P 17%"}, {"frequency_cm-1": 87, "symmetry": "B1", "area_percent_of_strongest": "<1", "kinetic_energy_and_motion": "Zn 87%"}, {"frequency_cm-1": 88, "symmetry": "A2", "area_percent_of_strongest": "<1", "kinetic_energy_and_motion": "Zn 73%, P 27%"}, {"frequency_cm-1": 92, "symmetry": "B1", "area_percent_of_strongest": "<1", "kinetic_energy_and_motion": "Zn 85%"}, {"frequency_cm-1": 96, "symmetry": "B2", "area_percent_of_strongest": "<1", "kinetic_energy_and_motion": "Zn 82%, P 18%"}, {"frequency_cm-1": 102, "symmetry": "B2", "area_percent_of_strongest": "<1", "kinetic_energy_and_motion": "Zn 88%"}, {"frequency_cm-1": 103, "symmetry": "A2", "area_percent_of_strongest": 5, "kinetic_energy_and_motion": "Zn 81%, P 19%"}, {"frequency_cm-1": 106, "symmetry": "B1", "area_percent_of_strongest": "<1", "kinetic_energy_and_motion": "Zn 92%"}, {"frequency_cm-1": 108, "symmetry": "A1", "area_percent_of_strongest": 5, "kinetic_energy_and_motion": "Zn 81%, P 19%"}, {"frequency_cm-1": 108, "symmetry": "B2", "area_percent_of_strongest": 2, "kinetic_energy_and_motion": "Zn 82%, P 18%"}, {"frequency_cm-1": 111, "symmetry": "A2", "area_percent_of_strongest": "<1", "kinetic_energy_and_motion": "Zn 84%, P 16%"}, {"frequency_cm-1": 112, "symmetry": "A1", "area_percent_of_strongest": 2, "kinetic_energy_and_motion": "Zn 70%, P 30%"}, {"frequency_cm-1": 114, "symmetry": "B2", "area_percent_of_strongest": 7, "kinetic_energy_and_motion": "Zn 82%, P 18%"}, {"frequency_cm-1": 114, "symmetry": "B1", "area_percent_of_strongest": 2, "kinetic_energy_and_motion": "Zn 75%, P 25%"}, {"frequency_cm-1": 117, "symmetry": "A2", "area_percent_of_strongest": 4, "kinetic_energy_and_motion": "Zn 86%"}, {"frequency_cm-1": 118, "symmetry": "A1", "area_percent_of_strongest": 3, "kinetic_energy_and_motion": "Zn 86%"}, {"frequency_cm-1": 124, "symmetry": "B1", "area_percent_of_strongest": "<1", "kinetic_energy_and_motion": "Zn 86%"}, {"frequency_cm-1": 125, "symmetry": "A2", "area_percent_of_strongest": 8, "kinetic_energy_and_motion": "Zn 69%, P 31%"}, {"frequency_cm-1": 125, "symmetry": "B2", "area_percent_of_strongest": "<1", "kinetic_energy_and_motion": "Zn 79%, P 21%"}, {"frequency_cm-1": 134, "symmetry": "A1", "area_percent_of_strongest": 2, "kinetic_energy_and_motion": "Zn 86%"}, {"frequency_cm-1": 139, "symmetry": "A2", "area_percent_of_strongest": "<1", "kinetic_energy_and_motion": "Zn 68%, P 32%"}, {"frequency_cm-1": 141, "symmetry": "B1", "area_percent_of_strongest": 1, "kinetic_energy_and_motion": "Zn 69%, P 31%"}, {"frequency_cm-1": 146, "symmetry": "B2", "area_percent_of_strongest": 1, "kinetic_energy_and_motion": "P 64%, Zn 36%"}, {"frequency_cm-1": 159, "symmetry": "B1", "area_percent_of_strongest": 1, "kinetic_energy_and_motion": "P 66%, Zn 34%"}, {"frequency_cm-1": 159, "symmetry": "A2", "area_percent_of_strongest": "<1", "kinetic_energy_and_motion": "P 76%, Zn 24%"}, {"frequency_cm-1": 161, "symmetry": "B2", "area_percent_of_strongest": 2, "kinetic_energy_and_motion": "P 63%, Zn 37%"}, {"frequency_cm-1": 167, "symmetry": "A1", "area_percent_of_strongest": 9, "kinetic_energy_and_motion": "Zn 85%"}, {"frequency_cm-1": 169, "symmetry": "A2", "area_percent_of_strongest": "<1", "kinetic_energy_and_motion": "Zn 85%, P 15%"}, {"frequency_cm-1": 170, "symmetry": "A1", "area_percent_of_strongest": 3, "kinetic_energy_and_motion": "P 74%, Zn 26%"}, {"frequency_cm-1": 174, "symmetry": "B1", "area_percent_of_strongest": "<1", "kinetic_energy_and_motion": "Zn 68%, P 32%"}, {"frequency_cm-1": 174, "symmetry": "B2", "area_percent_of_strongest": "<1", "kinetic_energy_and_motion": "Zn 87%"}, {"frequency_cm-1": 192, "symmetry": "A2", "area_percent_of_strongest": "<1", "kinetic_energy_and_motion": "P 72%, Zn 28%"}, {"frequency_cm-1": 192, "symmetry": "B2", "area_percent_of_strongest": 1, "kinetic_energy_and_motion": "P 57%, Zn 43%"}, {"frequency_cm-1": 206, "symmetry": "A1", "area_percent_of_strongest": 5, "kinetic_energy_and_motion": "P 55%, Zn 45%"}, {"frequency_cm-1": 208, "symmetry": "B1", "area_percent_of_strongest": 1, "kinetic_energy_and_motion": "P 53%, Zn 47%"}, {"frequency_cm-1": 215, "symmetry": "A1", "area_percent_of_strongest": 3, "kinetic_energy_and_motion": "P 78%, Zn 22%"}, {"frequency_cm-1": 220, "symmetry": "B2", "area_percent_of_strongest": 3, "kinetic_energy_and_motion": "P 66%, Zn 34%"}, {"frequency_cm-1": 221, "symmetry": "B1", "area_percent_of_strongest": 3, "kinetic_energy_and_motion": "P 54%, Zn 46%"}, {"frequency_cm-1": 221, "symmetry": "A2", "area_percent_of_strongest": 2, "kinetic_energy_and_motion": "P 70%, Zn 30%"}, {"frequency_cm-1": 225, "symmetry": "B2", "area_percent_of_strongest": 1, "kinetic_energy_and_motion": "P 72%, Zn 28%"}, {"frequency_cm-1": 229, "symmetry": "B1", "area_percent_of_strongest": 3, "kinetic_energy_and_motion": "P 72%, Zn 28%"}, {"frequency_cm-1": 240, "symmetry": "A2", "area_percent_of_strongest": 1, "kinetic_energy_and_motion": "P 88%"}, {"frequency_cm-1": 242, "symmetry": "A1", "area_percent_of_strongest": 4, "kinetic_energy_and_motion": "P 81%, Zn 19%"}, {"frequency_cm-1": 271, "symmetry": "B2", "area_percent_of_strongest": 2, "kinetic_energy_and_motion": "P 84%, Zn 16%"}, {"frequency_cm-1": 275, "symmetry": "B1", "area_percent_of_strongest": 6, "kinetic_energy_and_motion": "P 84%, Zn 16%"}, {"frequency_cm-1": 278, "symmetry": "A1", "area_percent_of_strongest": 5, "kinetic_energy_and_motion": "P 79%, Zn 21%"}, {"frequency_cm-1": 281, "symmetry": "A2", "area_percent_of_strongest": 4, "kinetic_energy_and_motion": "P 79%, Zn 21%"}, {"frequency_cm-1": 285, "symmetry": "B2", "area_percent_of_strongest": "<1", "kinetic_energy_and_motion": "P 92%"}, {"frequency_cm-1": 285, "symmetry": "B1", "area_percent_of_strongest": 1, "kinetic_energy_and_motion": "P 93%"}, {"frequency_cm-1": 291, "symmetry": "A1", "area_percent_of_strongest": "<1", "kinetic_energy_and_motion": "P 90%"}, {"frequency_cm-1": 295, "symmetry": "A2", "area_percent_of_strongest": 6, "kinetic_energy_and_motion": "P 87%"}, {"frequency_cm-1": 304, "symmetry": "A1", "area_percent_of_strongest": "<1", "kinetic_energy_and_motion": "P 89%"}, {"frequency_cm-1": 306, "symmetry": "B2", "area_percent_of_strongest": 5, "kinetic_energy_and_motion": "P 80%, Zn 20%"}, {"frequency_cm-1": 307, "symmetry": "B1", "area_percent_of_strongest": 1, "kinetic_energy_and_motion": "P 82%, Zn 18%"}, {"frequency_cm-1": 312, "symmetry": "A2", "area_percent_of_strongest": "<1", "kinetic_energy_and_motion": "P 86%"}, {"frequency_cm-1": 315, "symmetry": "A1", "area_percent_of_strongest": 2, "kinetic_energy_and_motion": "P 92%"}, {"frequency_cm-1": 315, "symmetry": "B1", "area_percent_of_strongest": 1, "kinetic_energy_and_motion": "P 87%"}, {"frequency_cm-1": 316, "symmetry": "B2", "area_percent_of_strongest": 2, "kinetic_energy_and_motion": "P 88%"}, {"frequency_cm-1": 316, "symmetry": "B1", "area_percent_of_strongest": 3, "kinetic_energy_and_motion": "P 95%"}, {"frequency_cm-1": 319, "symmetry": "A2", "area_percent_of_strongest": 2, "kinetic_energy_and_motion": "P 90%"}, {"frequency_cm-1": 327, "symmetry": "B2", "area_percent_of_strongest": "<1", "kinetic_energy_and_motion": "P 88%"}, {"frequency_cm-1": 328, "symmetry": "A2", "area_percent_of_strongest": "<1", "kinetic_energy_and_motion": "P 88%"}, {"frequency_cm-1": 328, "symmetry": "A1", "area_percent_of_strongest": 2, "kinetic_energy_and_motion": "P 88%"}, {"frequency_cm-1": 337, "symmetry": "A1", "area_percent_of_strongest": 1, "kinetic_energy_and_motion": "P 84%, Zn 16%"}, {"frequency_cm-1": 337, "symmetry": "A2", "area_percent_of_strongest": 1, "kinetic_energy_and_motion": "P 85%, Zn 15%"}, {"frequency_cm-1": 338, "symmetry": "B2", "area_percent_of_strongest": 1, "kinetic_energy_and_motion": "P 90%"}, {"frequency_cm-1": 344, "symmetry": "B1", "area_percent_of_strongest": 1, "kinetic_energy_and_motion": "P 89%"}, {"frequency_cm-1": 349, "symmetry": "A1", "area_percent_of_strongest": 3, "kinetic_energy_and_motion": "P 88%"}, {"frequency_cm-1": 349, "symmetry": "A2", "area_percent_of_strongest": 5, "kinetic_energy_and_motion": "P 88%"}, {"frequency_cm-1": 357, "symmetry": "B2", "area_percent_of_strongest": "<1", "kinetic_energy_and_motion": "P 87%"}, {"frequency_cm-1": 357, "symmetry": "B1", "area_percent_of_strongest": 2, "kinetic_energy_and_motion": "P 85%, Zn 15%"}, {"frequency_cm-1": 422, "symmetry": "B2", "area_percent_of_strongest": 2, "kinetic_energy_and_motion": "P 98%; stretches P–P"}, {"frequency_cm-1": 426, "symmetry": "A2", "area_percent_of_strongest": "<1", "kinetic_energy_and_motion": "P 98%; stretches P–P"}, {"frequency_cm-1": 426, "symmetry": "B1", "area_percent_of_strongest": 1, "kinetic_energy_and_motion": "P 99%; stretches P–P"}, {"frequency_cm-1": 428, "symmetry": "A1", "area_percent_of_strongest": 100, "kinetic_energy_and_motion": "P 99%; stretches P–P"}, {"frequency_cm-1": 448, "symmetry": "B1", "area_percent_of_strongest": 20, "kinetic_energy_and_motion": "P 99%; stretches P–P"}, {"frequency_cm-1": 449, "symmetry": "A1", "area_percent_of_strongest": 12, "kinetic_energy_and_motion": "P 99%; stretches P–P"}, {"frequency_cm-1": 451, "symmetry": "B2", "area_percent_of_strongest": "<1", "kinetic_energy_and_motion": "P 99%; stretches P–P"}, {"frequency_cm-1": 453, "symmetry": "A2", "area_percent_of_strongest": "<1", "kinetic_energy_and_motion": "P 99%; stretches P–P"}, {"frequency_cm-1": 468, "symmetry": "B2", "area_percent_of_strongest": 3, "kinetic_energy_and_motion": "P 100%; stretches P–P"}, {"frequency_cm-1": 469, "symmetry": "B1", "area_percent_of_strongest": "<1", "kinetic_energy_and_motion": "P 100%; stretches P–P"}, {"frequency_cm-1": 475, "symmetry": "A2", "area_percent_of_strongest": "<1", "kinetic_energy_and_motion": "P 100%; stretches P–P"}, {"frequency_cm-1": 477, "symmetry": "A1", "area_percent_of_strongest": 22, "kinetic_energy_and_motion": "P 100%; stretches P–P"}, {"frequency_cm-1": 493, "symmetry": "B1", "area_percent_of_strongest": 1, "kinetic_energy_and_motion": "P 99%; stretches P–P"}, {"frequency_cm-1": 493, "symmetry": "B2", "area_percent_of_strongest": 7, "kinetic_energy_and_motion": "P 99%; stretches P–P"}, {"frequency_cm-1": 495, "symmetry": "A2", "area_percent_of_strongest": "<1", "kinetic_energy_and_motion": "P 99%; stretches P–P"}, {"frequency_cm-1": 496, "symmetry": "A1", "area_percent_of_strongest": 13, "kinetic_energy_and_motion": "P 99%; stretches P–P"}], "optical_modes_by_where_symmetry_allows_them": {"Raman": "25A2", "Raman and infrared": "24A1 + 25B1 + 25B2"}, "mean_electronic_permittivity": 12.03}, "structure": {"cell": {"a": 21.507, "b": 26.074, "c": 4.36}, "sites": [["Zn", "8a", 0, 0, 0], ["Zn", "16b", 0.0002, 0.2019, 0.4709], ["Zn", "16b", 0.1117, 0.2896, 0.6666], ["Zn", "16b", 0.1204, 0.4226, 0.2698], ["P", "16b", 0.036, 0.1376, 0.821], ["P", "16b", 0.0416, 0.0611, 0.6375], ["P", "16b", 0.0439, 0.4402, 0.8615], ["P", "16b", 0.0497, 0.3696, 0.5967], ["P", "16b", 0.0798, 0.2482, 0.2149]], "relaxed_in": "r²SCAN", "starting_structure": "a calculated one from the Materials Cloud three-dimensional crystals database, as copied in the data set Massive Atomic Diversity"}, "ground_state": {"method": "r²SCAN", "program": "dft", "energy_above_hull_meV_per_atom": 71, "magnetic_order": "none"}, "notes_on_the_results": {"notes": ["Its lines under 50 cm⁻¹ aren't counted among the strongest, in the shares or in the efficiencies. They lie close to the laser's own line, and their areas go nearly as the inverse square of an unsure frequency. As calculated, and in percent of the strongest line above 50 cm⁻¹, the area is 5 at 48 cm⁻¹.", "In the vibration at 428 cm⁻¹, with the largest move of an atom taken as 0.1 Å, the first-order changes of length include 0.00 to +0.15 Å for P–P (2.15 to 2.21 Å long, and changing most at 2.21) and −0.10 to +0.02 Å for Zn–P (2.35 to 2.71 Å long, and changing most at 2.49).", "For the three strongest lines above 50 cm⁻¹, the sites with at least 15% of the kinetic energy are: P4 (36%), P1 (27%), P2 (18%) and P3 (17%) in the A1 line at 428 cm⁻¹; P3 (48%) and P4 (34%) in the A1 line at 477 cm⁻¹; P2 (31%), P1 (26%), P4 (24%) and P3 (18%) in the B1 line at 448 cm⁻¹. An element's sites are numbered in the structure's order.", "With a least direct gap of only 1.86 eV in r²SCAN, the Raman strengths are rough, and in our test a gap of 1.2 eV gave ZnO the wrong strongest line. They grow fast as a gap narrows, so any error in the gap shows in them, and a laser of 2.33 eV that is near the real gap, or above it, gives other strengths, by resonance."]}, "run_times": {"this_property": ["r²SCAN DFPT Γ-point phonons, permittivity and Born charges with their ground state (34 atoms, 36 k-points, 243-point k-mesh for the density and further k-points of its own for the field's response): 6.6 min on 16 vCPUs (AMD EPYC).", "r²SCAN DFPT Raman tensors and χ⁽²⁾ with their ground state (34 atoms, 24 k-points, 81-point k-mesh for the density and further k-points of its own for the field's response): 17 min on 16 vCPUs (Intel Xeon).", "Together these used 6.3 vCPU-hours."]}}